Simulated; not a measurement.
{"formula": "TlUH2Cl8", "space_group": "P-1", "property": "magnetic ordering temperature, exchange couplings and magnons", "method": {"name": "r²SCAN+rVV10 fit to collinear orders' energies, with a classical Monte Carlo", "program": "The DFT code and UppASD 6.0.2", "known_error": "Our tests had too few crystals with such spins to give its error."}, "notes": ["These values belong to the calculated collinear order, which may well not be the real one, and another order would have others.", "The couplings are from the energies of collinear orders, with the relaxed crystal held. 14 runs were made, in cells of up to 24 atoms. The k-meshes have 16 to 18 points.", "The Curie–Weiss temperature is much rougher than an ordering temperature, and can have the wrong sign where couplings compete.", "With the same couplings, quantum spins S would have mean-field and Curie–Weiss temperatures (S + 1)/S times as large as these classical ones.", "The remaining notes are on the crystal's structure and ground state.", "A partly filled 5f shell has several states in r²SCAN, and a calculation can end in one that is up to 0.1 eV per atom above the lowest, with another gap and another ranking of the magnetic orders. In our tests against measurement, r²SCAN bound uranium's fluorides and chlorides too strongly, by 0.06 to 0.24 eV per atom, and most at its highest valences.", "The ground state's moments on uranium are the spins alone, without the orbital moments that spin–orbit coupling brings. The real moments on uranium, and their order, may be quite different, or they may vanish.", "r²SCAN puts the filled 5f levels of uranium too high and the empty ones too low, so the real gap may be much wider than r²SCAN's, as it was by 1.5 to 2 eV in our tests of three dioxides.", "With spin–orbit coupling a gap in r²SCAN+rVV10 is usually too narrow, so it needn't be nearer the real one than the gap without.", "r²SCAN+rVV10 can choose the wrong magnetic order, or give one to a crystal that really has none."], "caution": "Some of these results are doubtful; see the notes after them.", "structure": {"cell": {"a": 6.35, "b": 6.306, "c": 8.893, "alpha": 82.92, "beta": 72.71, "gamma": 78.17}, "sites": [["Tl", "1a", 0, 0, 0], ["U", "1b", 0, 0, 0.5], ["H", "2i", 0.2958, 0.5516, 0.7358], ["Cl", "2i", 0.2452, 0.1049, 0.6464], ["Cl", "2i", 0.2422, 0.6302, 0.4745], ["Cl", "2i", 0.2433, 0.129, 0.2353], ["Cl", "2i", 0.2971, 0.5131, 0.8822]], "relaxed_in": "r²SCAN+rVV10", "starting_structure": "a calculated one from the Alexandria database"}, "values": {"curie_temperature_K": null}, "ground_state": {"method": "r²SCAN+rVV10", "program": "dft", "energy_above_hull_meV_per_atom": 13, "magnetic_order": "ferromagnetic", "kind_of_order_is_decided_in_this_method": false}, "notes_on_the_results": {"notes": ["Because of the f moments of U, none of the figures below is given as a value.", "They are fitted to E = −Σ J e·e over pairs of unit vectors, so a positive J favours parallel spins. There are 5 couplings, out to 9.3 Å, which take in those of longer bonds. The fit misses the energies by 0.00 meV per spin, where those energies span 0.20 meV per spin. The spins are U 1.0 μB, by the orders' net moments. Spin–orbit coupling is left out, and the functional describes the f moments of U badly, so what follows may be far from the truth. One of the orders lies 0.07 meV per spin below the calculated order.", "The chief couplings in meV, each with the first atom's number of such neighbours: U–U +0.03 (2 at 6.31 Å), +0.03 (2 at 6.35 Å), −0.05 (2 at 7.98 Å), −0.02 (2 at 8.89 Å), 0.00 (2 at 9.26 Å).", "All of one atom's couplings add up to: U 0.00 meV.", "Cooled in UppASD, the model ends in a spiral with a period of about 14 Å, 0.08 meV per spin below this order. In that state the U–U pairs at 7.98 Å that are parallel in this order have a mean cosine of −0.77, and the U–U pairs at 8.89 Å that are parallel in this order have a mean cosine of −1.00.", "In a classical Monte Carlo (UppASD) the cooled state orders at 0.31 K, against 0.59 K in mean field. That state isn't the collinear order that was calculated. The Curie–Weiss temperature is −0.01 K for these classical spins.", "The remaining notes are on the crystal's structure and ground state.", "The magnetic order is undecided, since the lowest states are too close to rank with confidence."]}, "run_times": {"this_property": ["r²SCAN+rVV10 single point, 14 runs (24 atoms, spin-polarised): from 10 s (16 k-points) to 40 s (18 k-points) on 16 vCPUs, summing to 3.8 min.", "UppASD, classical Heisenberg Monte Carlo temperature scan with the model's ground state (1 spin and 5 couplings per cell, supercells of some thousands of spins): 20 s on 16 vCPUs (Intel Xeon).", "Together these used 67 vCPU-minutes."]}}